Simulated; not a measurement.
{"formula": "K2CaMnCl6", "space_group": "R-3", "property": "altermagnetism and spin splitting", "method": {"name": "r²SCAN+U+rVV10 (U = 1.7 eV on Mn)", "program": "dft", "known_error": "Its classing of a given order agreed with a second analysis for all 137 antiferromagnets in our tests, so it is as sure as the calculated order and structure."}, "notes": ["In the calculated order, spins are opposed in all of the Mn–Mn pairs at 7.14 Å and in none at 7.29 Å. The real crystal's pattern can be another.", "The remaining notes are on the crystal's structure and ground state.", "In our tests on five chlorides and bromides, the gap in r²SCAN with a U was up to 1.5 eV too narrow.", "r²SCAN+U+rVV10 can choose the wrong magnetic order, or give one to a crystal that really has none."], "values": {"is_altermagnet": false, "largest_spin_moment_within_a_sphere_μB": 4.49}, "structure": {"cell": {"a": 7.293, "c": 17.299}, "sites": [["K", "6c", 0, 0, 0.2584], ["Ca", "3a", 0, 0, 0], ["Mn", "3b", 0, 0, 0.5], ["Cl", "18f", 0.0141, 0.4321, 0.2489]], "relaxed_in": "r²SCAN+U+rVV10 (U = 1.7 eV on Mn)", "starting_structure": "a calculated one from the Alexandria database"}, "ground_state": {"method": "r²SCAN+U+rVV10", "program": "dft", "energy_above_hull_meV_per_atom": 23, "magnetic_order": "antiferromagnetic"}, "notes_on_the_results": {"notes": ["It isn't an altermagnet, since a translation takes one spin's atoms to the other's, which makes the two spins' bands the same at every k-point. None of the orders that were searched is one.", "The remaining notes are on the crystal's structure and ground state.", "The spins lie 7.1 Å or more apart and hardly couple, so they would be paramagnetic at all but the lowest temperatures."]}}